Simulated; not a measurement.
{"formula": "Ti3Ni2Ir2", "space_group": "C2/m", "property": "Bader charges", "method": {"name": "r²SCAN, with Bader's analysis of the density", "program": "our DFT code", "known_error": "In our tests on over 100 crystals, our DFT code's and VASP's mean charges of an element differed by 0.01 e in the median, and by about 0.3 e at most, in perchlorates, where our DFT code's match a calculation with all the electrons."}, "notes": ["Sites are numbered by element in the order of the structure's list, and are given only where an element's atoms differ by 0.05 e or more.", "A Bader charge is not an oxidation state: in a salt it's usually smaller, and in an alloy it also counts how the atoms share the space.", "Our own script averages the atoms' charges, and gives any maximum of the density on a bond between two like atoms of a non-metal or metalloid to those atoms.", "Electrons between the atoms, as in an electride, count as an atom's unless the density has a maximum there.", "The values leave out spin–orbit coupling."], "values": {"mean_charges_e": {"Ti": 1.43, "Ni": -0.63, "Ir": -1.52}, "charges_of_unlike_sites_e": {"Ti1": 1.49, "Ti2": 1.41}, "mean_basin_volumes_Å3": {"Ti": 9.3, "Ni": 13.7, "Ir": 20.5}}, "structure": {"cell": {"a": 8.095, "b": 3.91, "c": 6.201, "beta": 101.11}, "sites": [["Ti", "2a", 0, 0, 0], ["Ti", "4i", 0.4012, 0, 0.3006], ["Ni", "4i", 0.1375, 0, 0.4335], ["Ir", "4i", 0.3021, 0, 0.8555]], "relaxed_in": "r²SCAN", "starting_structure": "a calculated one from the Alexandria database"}, "ground_state": {"method": "r²SCAN", "program": "our DFT code", "energy_above_hull_meV_per_atom": 106, "magnetic_order": "none"}, "run_times": {"this_property": ["Our DFT code, r²SCAN single point with Bader charges (7 atoms, 972 k-points): 22 s on 16 vCPUs (Intel Xeon)."]}}